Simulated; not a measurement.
{"formula": "C12H18S6", "space_group": "R-3", "property": "electric field gradients and quadrupole couplings", "method": {"name": "r²SCAN+rVV10", "program": "dft", "known_error": "In our tests on 74 crystals, 83 quadrupole couplings of various elements lay typically 10% from the measured ones, and within 25% four times in five, though small ones can be far off."}, "notes": ["The gradients are for atoms at rest. Vzz is the tensor's principal value of largest size. A coupling is the size of eQVzz/h, for the isotope's tabulated quadrupole moment Q (Stone, IAEA, INDC(NDS)-0833, 2021). A site's number counts its element's sites in the structure's order.", "Our tests had no ²H. Where water or a CH₃, NH₃ or NH₄ group turns, a measured coupling is an average, and can be far smaller.", "The remaining notes are on the crystal's structure and ground state.", "In a crystal of molecules, the gap in r²SCAN+rVV10 was typically 35 to 45% narrower than by G₀W₀ in our tests."], "values": {"sites": {"C1": {"Vzz_1e21_V_per_m2": 2.19, "asymmetry": 0.53}, "C2": {"Vzz_1e21_V_per_m2": 2.98, "asymmetry": 0.41}, "H1": {"Vzz_1e21_V_per_m2": 2.7, "asymmetry": 0.01, "isotope": "2H", "quadrupole_coupling_size_MHz": 0.187, "highest_NQR_line_MHz": 0.141}, "H2": {"Vzz_1e21_V_per_m2": 1.9, "asymmetry": 0.19, "isotope": "2H", "quadrupole_coupling_size_MHz": 0.132, "highest_NQR_line_MHz": 0.105}, "H3": {"Vzz_1e21_V_per_m2": 2.73, "asymmetry": 0.02, "isotope": "2H", "quadrupole_coupling_size_MHz": 0.189, "highest_NQR_line_MHz": 0.142}, "S": {"Vzz_1e21_V_per_m2": -23.2, "asymmetry": 0.67, "Vzz_axis": "at 89° to the line to its nearest atom, an H", "isotope": "33S", "quadrupole_coupling_size_MHz": 38.9, "highest_NQR_line_MHz": 20.8}}}, "structure": {"cell": {"a": 15.929, "c": 5.1}, "sites": [["C", "18f", 0.0186, 0.0959, 0.0006], ["C", "18f", 0.0391, 0.1986, 0.9975], ["H", "18f", 0.0152, 0.7923, 0.8966], ["H", "18f", 0.0983, 0.2176, 0.555], ["H", "18f", 0.0844, 0.5271, 0.749], ["S", "18f", 0.0353, 0.2411, 0.6651]], "relaxed_in": "r²SCAN+rVV10", "starting_structure": "a measured one from the Crystallography Open Database"}, "ground_state": {"method": "r²SCAN+rVV10", "program": "dft", "energy_above_hull_meV_per_atom": 102, "magnetic_order": "none"}, "notes_on_the_results": {"notes": ["By Löwdin's projections, S's p orbital along the axis of Vzz holds 1.90 electrons, and the two across it 1.22 each on average. These counts move charge from anions to cations, so they compare only between sites with like neighbours, and to about 0.03 electron. In our tests such counts followed large changes of a gradient, but not always those of about 10%."]}, "run_times": {"this_property": ["r²SCAN+rVV10 single point with electric field gradients (36 atoms, 128 k-points): 9 s on 16 vCPUs (AMD EPYC).", "r²SCAN+rVV10 single point (36 atoms, 128 k-points): 15 s on 16 vCPUs (AMD EPYC).", "Together these used 6.4 vCPU-minutes."]}}